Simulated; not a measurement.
{"material": "amorphous SiO₂/largely crystalline HfO₂ with an oxide layer of 75% Ti and 25% Ho", "family": "dipole layers between amorphous silica and largely crystalline hafnia", "design": {"dopant": "Ho", "codopant": "Ti", "share": 75}, "added_cations_1e14_per_cm2": {"Ho": 1.81, "Ti": 5.44}, "method": "Learned potentials made this structure. NEP89 quenched the two films, and PET-MAD relaxed them, and then, with every mass set to 25 u, melted the middle of the stack at 5000 K, held it at 3200 K for 4.5 ps, cooled it to 1400 K in 9 ps and then to 100 K, and relaxed it. r²SCAN in our DFT code at 500 eV (PAW, Γ point, dipole correction) then relaxed it for up to 12 steps, towards 0.12 eV/Å. Atoms tagged 0 stayed where the potentials put them, and those tagged 2 moved as one body. The undoped stacks' and crystalline oxides' values were calculated beforehand in our DFT code, with the same PAW files. A threshold shift is the vacuum step of a blank, which is the same stack with a layer of HfO₂, less this stack's. The learned potential is poor for open 4f shells, so it melted Y in place of Ho, and only the DFT relaxation tells the two apart. There Ho is trivalent, with its 4f electrons held in the core, so their levels are left out of the gap.", "check_against_measurements": "This method missed its check: for six elements, differences between mean shifts were 0.32 V off, where 0.25 was allowed and predicting no change gives 0.44. That supports a large change's direction, and not its size. The other quantities are unchecked. No measured shift was compared for Ho. Measured with Ti alone, in other stacks: about +0.25 V for 1 nm of its oxide (Maeng et al., Applied Physics Letters 96, 082905, 2010).", "limits": "There is no silicon channel, gate metal or fixed charge, and the layer was put at the interface by hand. The potentials have no explicit long-range electrostatics. PET-MAD's energies favour large dipoles more than r²SCAN's do, so it probably exaggerates differences between layers. The slab's free faces can set its gap. The melt's height is fixed by an assumed volume for each oxide, which the added thickness mostly repeats.", "note": "This is one small glass. Its step scatters from glass to glass by 0.6 to 1.2 V, depending on the layer, so only the mean of many is a prediction. A state's shares are as our DFT code divides it among the atoms, and another division would give other shares.", "caution": "Some of these results are doubtful; see the notes after them.", "zero_of_the_shifts": "The blank only adds HfO₂ to HfO₂, which should shift nothing, yet its vacuum step lies 0.26 ± 0.05 V from that of the stack with no layer, for an unknown cause. So the zero of these shifts is unsure by about that much, and those from the blank were mostly more negative than the measured ones. This layer's mean shift is negative from the blank and positive from the stack with no layer, so the calculation doesn't show which way it moves a threshold.", "threshold_shift_of_all_cells_V": {"mean": -0.212, "standard_error": 0.063, "cells": 127, "mean_from_the_stack_with_no_layer": 0.057}, "r2SCAN": {"vacuum_step_hafnia_less_silica_eV": -0.994, "slab_gap_eV": 3.409, "highest_filled_state_shares": {"O": 0.96, "Si": 0.01, "Hf": 0.01, "Ti": 0.02, "Ho": 0.0}, "lowest_empty_state_shares": {"O": 0.21, "Si": 0.0, "Hf": 0.04, "Ti": 0.76, "Ho": 0.0}, "threshold_shift_V": -0.835, "largest_force_left_eV_per_angstrom": 0.086, "dopants": {"Ho": {"effective_coordination_number": 4.1, "oxygen_bond_angstrom": 2.163, "share_of_its_oxygens_on_Si": 0.67, "share_of_its_oxygens_on_Hf": 0.22}, "Ti": {"effective_coordination_number": 4.34, "oxygen_bond_angstrom": 1.864, "share_of_its_oxygens_on_Si": 0.28, "share_of_its_oxygens_on_Hf": 0.72}}, "Si_O_Si_bridges": 39, "oxygens_on_one_Si": 18, "O_O_bonds": 0}, "structure_from_the_learned_potentials": {"cell_angstrom": [10.5, 10.5, 29.0], "elements": "O O Si O O Si O O O O Si Si O Si O O Si Si Si O Si O O O Si Si O O O O Si Si O O O O Si O O O O O Si O Si Si O Si O O O O Si O O O O O O O O Si O Si Si Si O O Si O O O O O Hf O O O O O O Hf Hf Hf Hf O Hf Hf O O O O O O O Hf O Hf O O O O O O Hf O Hf Hf O O Hf O Hf O O O O O Hf Hf Hf O O Hf O O O Hf O O O Hf Hf O O Hf O O O O Hf Hf O O Ti O Ti Ti Ho O O O O O Ti O Ti O O O Ti O O O Ho O O", "tags": "10011100110111100111001010010100011010000001010000110001011001111111010121122121211112211111222221211221122211222122111111112222111221221211222211111111111111111111111", "positions_angstrom": [[7.795, 4.256, 14.803], [4.109, 6.675, 7.383], [1.584, 4.051, 7.906], [8.986, 0.829, 10.654], [8.982, 5.404, 11.554], [2.766, 4.225, 10.927], [2.352, 7.379, 5.63], [8.678, 5.124, 7.523], [1.452, 0.953, 8.7], [8.916, 3.515, 9.67], [1.629, 8.667, 6.35], [9.76, 5.881, 12.935], [2.684, 5.577, 11.806], [2.111, 8.523, 9.513], [9.298, 9.015, 12.068], [1.655, 8.47, 7.976], [7.398, 9.168, 8.439], [3.583, 6.885, 11.428], [8.26, 10.082, 11.254], [2.694, 3.12, 12.149], [3.836, 0.393, 6.208], [2.869, 3.189, 7.438], [6.383, 1.71, 14.174], [0.127, 3.354, 7.742], [3.265, 5.063, 16.59], [7.943, 5.652, 6.159], [7.91, 9.407, 5.339], [0.827, 8.72, 10.483], [6.96, 10.434, 7.519], [2.941, 7.222, 9.966], [5.672, 6.67, 7.803], [6.789, 10.482, 5.898], [5.194, 10.15, 5.658], [3.155, 9.709, 9.755], [3.534, 8.063, 12.519], [5.534, 3.272, 6.564], [0.352, 8.513, 12.012], [0.074, 8.82, 5.862], [6.182, 8.06, 8.498], [6.534, 6.389, 6.471], [7.602, 4.289, 5.287], [2.514, 9.981, 5.956], [3.943, 3.288, 6.208], [3.494, 1.64, 10.272], [9.007, 8.393, 6.065], [6.253, 1.275, 15.755], [3.984, 0.674, 7.813], [2.973, 6.073, 6.377], [8.116, 2.613, 7.19], [3.692, 1.853, 5.454], [7.158, 10.06, 12.417], [1.656, 4.034, 9.652], [9.042, 3.619, 8.038], [3.614, 4.779, 5.554], [7.008, 1.477, 5.254], [2.135, 5.639, 17.656], [8.846, 6.849, 5.512], [5.126, 6.412, 11.168], [8.667, 6.754, 13.862], [8.65, 8.45, 7.663], [5.913, 5.393, 8.771], [2.979, 0.67, 9.071], [6.672, 4.262, 10.93], [8.234, 4.038, 11.147], [2.812, 1.501, 11.751], [5.488, 5.095, 10.289], [0.346, 6.967, 12.411], [4.174, 4.188, 10.165], [7.038, 2.917, 6.024], [7.674, 9.31, 9.975], [1.665, 5.462, 7.128], [3.645, 0.47, 12.673], [0.509, 6.018, 23.74], [4.556, 7.712, 18.163], [2.731, 4.478, 19.582], [8.149, 7.759, 21.731], [5.429, 0.764, 21.926], [2.156, 0.986, 14.842], [8.194, 2.507, 23.686], [9.381, 6.078, 20.033], [0.504, 2.518, 23.745], [3.102, 7.679, 19.556], [7.725, 8.648, 13.724], [0.232, 6.263, 18.325], [8.209, 5.879, 15.892], [0.502, 9.52, 23.746], [6.901, 4.258, 23.313], [5.241, 8.311, 16.183], [6.846, 9.338, 19.616], [6.042, 7.978, 14.418], [9.167, 0.463, 18.032], [2.634, 4.167, 15.474], [8.149, 4.256, 21.728], [8.194, 9.504, 23.692], [5.428, 4.264, 21.923], [1.651, 7.769, 23.317], [0.179, 0.766, 21.929], [2.779, 0.857, 19.613], [2.899, 7.775, 21.73], [0.886, 0.449, 19.238], [10.459, 4.662, 13.659], [8.149, 0.755, 21.733], [5.428, 7.767, 21.925], [8.999, 2.436, 19.931], [5.672, 5.806, 18.157], [0.177, 7.768, 21.93], [4.313, 2.514, 22.212], [6.9, 7.759, 23.316], [3.353, 9.134, 15.377], [8.692, 9.515, 15.12], [1.649, 0.768, 23.32], [8.198, 6.003, 23.686], [9.564, 2.513, 22.214], [0.353, 2.17, 16.756], [5.752, 2.512, 23.74], [2.945, 9.52, 23.69], [4.207, 5.922, 20.013], [1.605, 2.791, 19.346], [8.197, 4.415, 19.473], [8.024, 7.821, 19.644], [9.524, 0.621, 15.94], [7.816, 1.655, 16.119], [10.032, 5.986, 16.461], [7.899, 0.512, 19.632], [2.9, 4.266, 21.727], [2.95, 6.019, 23.681], [2.947, 2.522, 23.689], [9.566, 6.012, 22.214], [3.661, 9.561, 20.089], [7.61, 4.928, 17.559], [10.057, 4.2, 18.484], [9.562, 9.515, 22.218], [6.898, 0.759, 23.317], [6.272, 1.254, 18.874], [5.756, 6.012, 23.737], [4.317, 6.015, 22.208], [4.014, 2.503, 20.004], [0.178, 4.263, 21.929], [1.256, 1.149, 11.73], [9.413, 9.475, 20.145], [1.654, 4.266, 23.315], [4.312, 9.516, 22.216], [5.751, 9.512, 23.744], [2.9, 0.773, 21.734], [5.207, 2.552, 18.379], [6.213, 3.852, 19.148], [2.97, 9.502, 13.51], [7.987, 2.643, 14.082], [0.166, 1.868, 10.111], [1.586, 6.02, 19.999], [3.3, 0.793, 17.689], [5.856, 10.231, 16.1], [4.063, 4.258, 17.881], [6.867, 6.219, 19.714], [0.016, 2.378, 18.512], [9.399, 7.937, 18.14], [0.026, 9.474, 18.462], [0.663, 9.916, 16.668], [9.689, 1.829, 14.341], [5.332, 2.336, 16.558], [2.389, 0.05, 16.267], [1.395, 8.198, 18.614], [4.454, 6.105, 16.23], [8.402, 2.929, 12.265], [1.121, 3.07, 14.511], [6.818, 7.172, 16.902], [1.232, 9.283, 13.138]]}, "structure_after_r2SCAN": {"cell_angstrom": [10.5, 10.5, 29.0], "elements": "O O Si O O Si O O O O Si Si O Si O O Si Si Si O Si O O O Si Si O O O O Si Si O O O O Si O O O O O Si O Si Si O Si O O O O Si O O O O O O O O Si O Si Si Si O O Si O O O O O Hf O O O O O O Hf Hf Hf Hf O Hf Hf O O O O O O O Hf O Hf O O O O O O Hf O Hf Hf O O Hf O Hf O O O O O Hf Hf Hf O O Hf O O O Hf O O O Hf Hf O O Hf O O O O Hf Hf O O Ti O Ti Ti Ho O O O O O Ti O Ti O O O Ti O O O Ho O O", "tags": "10011100110111100111001010010100011010000001010000110001011001111111010121122121211112211111222221211221122211222122111111112222111221221211222211111111111111111111111", "positions_angstrom": [[7.924, 4.261, 14.761], [4.109, 6.675, 7.383], [1.584, 4.051, 7.906], [9.054, 0.794, 10.604], [9.04, 5.399, 11.536], [2.797, 4.185, 10.919], [2.352, 7.379, 5.63], [8.678, 5.124, 7.523], [1.457, 0.946, 8.702], [8.94, 3.512, 9.663], [1.629, 8.667, 6.35], [9.872, 5.864, 12.888], [2.722, 5.535, 11.796], [2.142, 8.51, 9.5], [9.332, 8.968, 12.007], [1.655, 8.47, 7.976], [7.398, 9.168, 8.439], [3.599, 6.847, 11.403], [8.301, 10.08, 11.234], [2.7, 3.085, 12.146], [3.836, 0.393, 6.208], [2.869, 3.189, 7.438], [6.415, 1.798, 14.111], [0.127, 3.354, 7.742], [3.415, 5.06, 16.506], [7.943, 5.652, 6.159], [7.91, 9.407, 5.339], [0.863, 8.741, 10.458], [6.96, 10.434, 7.519], [2.944, 7.193, 9.951], [5.672, 6.67, 7.803], [6.789, 10.482, 5.898], [5.194, 10.15, 5.658], [3.19, 9.692, 9.734], [3.543, 8.029, 12.486], [5.534, 3.272, 6.564], [0.398, 8.506, 11.978], [0.074, 8.82, 5.862], [6.182, 8.06, 8.498], [6.534, 6.389, 6.471], [7.602, 4.289, 5.287], [2.514, 9.981, 5.956], [3.943, 3.288, 6.208], [3.504, 1.631, 10.256], [9.007, 8.393, 6.065], [6.309, 1.285, 15.667], [3.984, 0.674, 7.813], [2.973, 6.073, 6.377], [8.116, 2.613, 7.19], [3.692, 1.853, 5.454], [7.254, 10.102, 12.447], [1.682, 4.024, 9.646], [9.042, 3.619, 8.038], [3.614, 4.779, 5.554], [7.008, 1.477, 5.254], [2.264, 5.626, 17.555], [8.846, 6.849, 5.512], [5.143, 6.392, 11.154], [8.813, 6.752, 13.83], [8.65, 8.45, 7.663], [5.913, 5.393, 8.771], [2.982, 0.656, 9.067], [6.718, 4.267, 10.938], [8.281, 4.036, 11.138], [2.832, 1.47, 11.734], [5.518, 5.071, 10.289], [0.442, 6.952, 12.334], [4.217, 4.14, 10.179], [7.038, 2.917, 6.024], [7.65, 9.324, 9.979], [1.665, 5.462, 7.128], [3.685, 0.441, 12.638], [0.665, 6.054, 23.659], [4.656, 7.737, 18.07], [2.875, 4.511, 19.504], [8.306, 7.795, 21.65], [5.585, 0.8, 21.845], [2.217, 0.978, 14.786], [8.35, 2.543, 23.604], [9.533, 6.12, 19.94], [0.66, 2.554, 23.664], [3.236, 7.72, 19.482], [7.848, 8.643, 13.687], [0.375, 6.289, 18.223], [8.297, 5.906, 15.839], [0.658, 9.557, 23.665], [7.058, 4.294, 23.232], [5.348, 8.284, 16.107], [7.009, 9.385, 19.538], [6.21, 7.873, 14.389], [9.327, 0.513, 17.957], [2.794, 4.136, 15.404], [8.306, 4.292, 21.646], [8.35, 9.54, 23.61], [5.585, 4.3, 21.842], [1.808, 7.805, 23.236], [0.335, 0.802, 21.848], [2.927, 0.878, 19.53], [3.055, 7.811, 21.649], [1.036, 0.474, 19.182], [10.599, 4.642, 13.579], [8.305, 0.792, 21.652], [5.585, 7.803, 21.844], [9.162, 2.47, 19.861], [5.803, 5.84, 18.132], [0.333, 7.804, 21.849], [4.47, 2.55, 22.131], [7.056, 7.795, 23.234], [3.426, 9.098, 15.295], [8.803, 9.512, 15.083], [1.806, 0.804, 23.239], [8.355, 6.039, 23.605], [9.721, 2.549, 22.133], [0.462, 2.227, 16.669], [5.909, 2.548, 23.659], [3.101, 9.556, 23.609], [4.351, 5.959, 19.931], [1.773, 2.816, 19.246], [8.344, 4.452, 19.408], [8.168, 7.855, 19.557], [9.636, 0.634, 15.866], [7.89, 1.603, 16.016], [10.122, 5.989, 16.389], [8.07, 0.548, 19.559], [3.056, 4.303, 21.646], [3.106, 6.055, 23.6], [3.103, 2.558, 23.607], [9.723, 6.049, 22.132], [3.811, 9.593, 20.009], [7.726, 4.937, 17.493], [10.2, 4.231, 18.418], [9.719, 9.552, 22.136], [7.054, 0.795, 23.236], [6.474, 1.308, 18.776], [5.912, 6.048, 23.656], [4.473, 6.051, 22.127], [4.176, 2.518, 19.917], [0.335, 4.299, 21.848], [1.282, 1.105, 11.692], [9.574, 9.498, 20.058], [1.81, 4.302, 23.234], [4.468, 9.552, 22.134], [5.908, 9.548, 23.662], [3.056, 0.809, 21.652], [5.379, 2.595, 18.334], [6.355, 3.9, 19.129], [3.002, 9.471, 13.464], [8.072, 2.643, 14.044], [0.2, 1.875, 10.106], [1.735, 6.054, 19.9], [3.412, 0.75, 17.606], [5.902, 10.234, 15.951], [4.218, 4.29, 17.811], [7.015, 6.251, 19.665], [0.164, 2.412, 18.438], [9.557, 7.971, 18.054], [0.178, 9.497, 18.394], [0.767, 9.934, 16.589], [9.791, 1.845, 14.287], [5.424, 2.341, 16.513], [2.498, 0.023, 16.196], [1.556, 8.23, 18.5], [4.59, 6.114, 16.142], [8.49, 2.904, 12.22], [1.218, 3.069, 14.507], [6.947, 7.219, 16.905], [1.245, 9.287, 13.123]]}, "notes_on_the_results": {"known_limit": "Where our DFT code holds a lanthanide's 4f shell in the core, it uses pslibrary's PAW files with an added f projector. That projector was set by agreement with VASP, so a repeat in VASP isn't wholly independent. "}, "run_times": ["melt and quench of 2 cells with the learned potential PET-MAD, 64 runs (167 atoms): 1,998 to 6,622 s each on 4 vCPUs (AMD EPYC, Intel Xeon).", "r²SCAN relaxation in our DFT code, 128 runs (167 atoms): 124 to 1,223 s each on 16 vCPUs (AMD EPYC, Intel Xeon).", "HSE06 single point in our DFT code, 4 runs (167 atoms): 518 to 1,206 s each on 16 vCPUs (AMD EPYC, Intel Xeon)."]}